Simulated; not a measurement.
{"formula": "V4MnGa", "space_group": "P4/mmm", "property": "magnetic ordering temperature, exchange couplings and magnons", "method": {"name": "r²SCAN linear response, with a classical Monte Carlo", "program": "The DFT code and UppASD 6.0.2"}, "notes": ["The spins are turned slightly, with all the electrons free to relax, and the energy is mapped on E = −Σ J e·e over pairs of unit vectors, so a positive J favours parallel spins.", "The model leaves out anisotropy, which can hold a collinear order against a small gain.", "The Curie–Weiss temperature is much rougher than an ordering temperature, and can have the wrong sign where couplings compete.", "A coupling's neighbours are the number of such pairs that an atom of its first site has, on average.", "An element's sites are numbered as they come in the structure.", "The remaining notes are on the crystal's structure and ground state.", "r²SCAN can give a metal moments that are too large, or that the real one lacks, and can choose the wrong order.", "r²SCAN's large moments on V made several metals' volumes over 5% too large in our tests."], "caution": "Some of these results are doubtful; see the notes after them.", "values": {"neel_temperature_K": 1360, "mean_field_temperature_K": 2350, "curie_weiss_temperature_K": -3360, "model_keeps_the_order": false, "magnon_bandwidth_meV": null, "mean_spins_with_what_they_induce_μB": {"V1": 0.98, "V2": 1.94, "Mn": 3.03}, "chief_couplings": [{"pair": "V1–V2", "distance_Å": 2.59, "neighbours": 4, "spins": "opposed", "J_meV": -30.4}, {"pair": "V1–V2", "distance_Å": 5.09, "neighbours": 8, "spins": "opposed", "J_meV": 4.7}, {"pair": "V2–Mn", "distance_Å": 2.66, "neighbours": 4, "spins": "opposed", "J_meV": -114.2}, {"pair": "V2–Mn", "distance_Å": 5.13, "neighbours": 8, "spins": "opposed", "J_meV": -7.3}, {"pair": "V1–V1", "distance_Å": 2.88, "neighbours": 1, "spins": "opposed", "J_meV": -28.7}, {"pair": "V1–V1", "distance_Å": 3.1, "neighbours": 4, "spins": "parallel", "J_meV": -4.6}, {"pair": "V1–Mn", "distance_Å": 2.89, "neighbours": 1, "spins": "parallel", "J_meV": -12.9}, {"pair": "V2–V2", "distance_Å": 3.02, "neighbours": 1, "spins": "parallel", "J_meV": -45.5}, {"pair": "V2–V2", "distance_Å": 3.1, "neighbours": 4, "spins": "parallel", "J_meV": -21.5}, {"pair": "Mn–Mn", "distance_Å": 3.1, "neighbours": 4, "spins": "parallel", "J_meV": -21.6}]}, "structure": {"cell": {"a": 3.1, "c": 8.646}, "sites": [["V", "2g", 0, 0, 0.3337], ["V", "2h", 0.5, 0.5, 0.1745], ["Mn", "1a", 0, 0, 0], ["Ga", "1d", 0.5, 0.5, 0.5]], "relaxed_in": "r²SCAN", "starting_structure": "a calculated one from the Open Quantum Materials Database"}, "ground_state": {"method": "r²SCAN", "program": "dft", "energy_above_hull_meV_per_atom": 94, "magnetic_order": "antiferromagnetic"}, "notes_on_the_results": {"notes": ["In this calculation it is a metal.", "All of one atom's couplings add up to: V1 +85.8, V2 +490, Mn +833 meV. In such a sum each counts as positive where it favours this order. The model fades them out between 12 and 24 Å, and each sum is of the faded ones, though the chief couplings are given whole. In the model, parallel spins lie 535 meV per spin above this order, with the structure held.", "Cooled in UppASD, the model ends in a spiral or canted state, 0.20 meV per spin below this order. That gain is 0.1% of the cooled state's energy. In that state the V1–V2 pairs at 2.59 Å that are opposed in this order have a mean cosine of −0.94, and the V1–V2 pairs at 6.49 Å that are parallel in this order have a mean cosine of +0.81.", "In a classical Monte Carlo (UppASD) the cooled state orders at 1360 K, against 2350 K in mean field. That state isn't the collinear order that was calculated, but is nearly level with it and has no net moment either, so its temperatures are taken for the crystal's. Pairs with the small moments of V1 carry 33% of the couplings. Such moments change their size as they turn, which the model leaves out, so the temperatures are rough. Couplings that oppose this order cancel 36% of those that favour it. The Monte Carlo's figure is sensitive to errors in that share.", "The response is on a k-mesh of 726 points, with a smearing of 0.1 eV.", "A metal's distant couplings converge slowly. In our test on 142 metals of up to 16 atoms, by the force theorem, a k-mesh 1.5 times as fine, with the couplings faded out by 36 Å, changed the mean-field temperature by a median 1%. It changed those stiffnesses and magnon speeds that we would give as values by a median 3%, and one in ten by over 14%, and it reversed the order's stability against small turns in 9 of the metals."]}, "run_times": {"this_property": ["r²SCAN single point (12 atoms, 98 k-points, spin-polarised, light settings): 9 s on 4 vCPUs (Intel Xeon).", "r²SCAN single point with exchange couplings (12 atoms, 726 k-points, spin-polarised): 15 min on 16 vCPUs (Intel Xeon).", "UppASD, classical Heisenberg Monte Carlo temperature scan with the model's ground state and spin waves (10 spins and 17,452 couplings per cell, supercells of some thousands of spins): 50 min on 4 vCPUs (AMD EPYC).", "Together these used 7.4 vCPU-hours."]}}